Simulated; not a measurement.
{"formula": "Na2AuAs", "space_group": "Cmcm", "property": "Seebeck coefficient against doping and temperature", "of": {"carriers": "electrons"}, "method": {"name": "Boltzmann equation at a constant relaxation time, on HSE06's bands with spin–orbit coupling, as our own script fitted them to its levels and r²SCAN's", "program": "Our DFT code and BoltzTraP2 26.3.1", "known_error": "In our tests on 16 doped crystals with gaps under 1 eV in r²SCAN, it missed 66 measured coefficients by 20 μV/K in the median, and nine in ten by under 70."}, "notes": ["BoltzTraP2 interpolated the bands from 551 k-points that symmetry leaves distinct, and misses further points near the edges by about 1 meV.", "Each mass is that of one parabolic band with as many electrons and the same conductivity or Seebeck coefficient. Those are of the electrons alone, and count the undoped crystal's own among them.", "The values without an axis are for grains of all orientations side by side.", "While one sign of carrier conducts, the coefficient depends on how the relaxation time changes with energy, and not on its length. The second set of values has scattering in proportion to the density of states, which in doped crystals missed measurements by more, nearly always falling short, and sometimes had the wrong sign.", "The highest power factor is sought among the dopings of 10¹⁷ to 10²¹ per cm³ that give the coefficient the carriers' own sign, and leave the Fermi level within 0.5 eV of the gap.", "Doping only moves the Fermi level in the static crystal's bands, which is crude at 10²¹ per cm³. Phonon drag and polarons are left out, and whether the crystal can be so doped or so heated isn't calculated.", "The remaining notes are on the crystal's structure and ground state.", "With spin–orbit coupling a gap in r²SCAN is usually too narrow, so it needn't be nearer the real one than the gap without."], "caution": "Some of these results are doubtful; see the notes after them.", "structure": {"cell": {"a": 8.792, "b": 7.092, "c": 5.755}, "sites": [["Na", "8g", 0.1792, 0.3464, 0.25], ["Au", "4a", 0, 0, 0], ["As", "4c", 0, 0.71, 0.25]], "relaxed_in": "r²SCAN", "starting_structure": "a calculated one from the Materials Project"}, "values": {"net_doping_per_cm3": [1e+18, 1e+19, 1e+20, 1e+21], "seebeck_coefficient_microvolt_per_K": {"300 K": [-390, -202, -66, null], "600 K": [-481, -290, -122, null], "900 K": [-299, -339, -167, null]}, "seebeck_coefficient_with_scattering_by_density_of_states_microvolt_per_K": {"300 K": [-325, -150, -36, null], "600 K": [-422, -232, -74, null], "900 K": [-393, -280, -107, null]}, "seebeck_coefficient_by_axis_microvolt_per_K": {"a": {"300 K": [-386, -196, -56, null], "600 K": [-469, -276, -103, null], "900 K": [-366, -317, -137, null]}, "b": {"300 K": [-394, -206, -71, null], "600 K": [-490, -299, -130, null], "900 K": [-319, -349, -176, null]}, "c": {"300 K": [-390, -202, -67, null], "600 K": [-482, -292, -124, null], "900 K": [-287, -341, -170, null]}}, "conductivity_over_relaxation_time_1e18_per_ohm_m_s": {"300 K": [0.14, 1.4, 13, null], "600 K": [0.14, 1.4, 13, null], "900 K": [0.29, 1.3, 12, null]}, "conductivity_over_relaxation_time_by_axis_1e18_per_ohm_m_s": {"a": {"300 K": [0.062, 0.62, 5.1, null], "600 K": [0.056, 0.55, 4.7, null], "900 K": [0.099, 0.48, 4.1, null]}, "b": {"300 K": [0.039, 0.39, 4.0, null], "600 K": [0.039, 0.39, 3.9, null], "900 K": [0.085, 0.39, 3.8, null]}, "c": {"300 K": [0.32, 3.2, 31, null], "600 K": [0.32, 3.1, 30, null], "900 K": [0.68, 3.0, 28, null]}}, "undoped_seebeck_coefficient_microvolt_per_K": {"600 K": -213, "900 K": -178}, "undoped_seebeck_coefficient_with_scattering_by_density_of_states_microvolt_per_K": {"600 K": -561, "900 K": -393}, "undoped_seebeck_coefficient_by_axis_microvolt_per_K": {"a": {"600 K": -415, "900 K": -305}, "b": {"600 K": -268, "900 K": -201}, "c": {"600 K": -178, "900 K": -158}}, "undoped_conductivity_over_relaxation_time_1e18_per_ohm_m_s": {"600 K": 0.014, "900 K": 0.23}, "undoped_conductivity_over_relaxation_time_by_axis_1e18_per_ohm_m_s": {"a": {"600 K": 0.0048, "900 K": 0.074}, "b": {"600 K": 0.0038, "900 K": 0.068}, "c": {"600 K": 0.033, "900 K": 0.55}}, "undoped_carriers_of_each_sign_per_cm3": {"600 K": 6.9e+16, "900 K": 1.3e+18}, "fermi_level_above_the_conduction_band_bottom_eV": {"300 K": [-0.05, 0.02, 0.17, null], "600 K": [-0.15, -0.03, 0.15, null], "900 K": [-0.24, -0.1, 0.12, null]}, "conductivity_mass_in_electron_masses": {"300 K": [0.2, 0.2, 0.21, null], "600 K": [0.21, 0.21, 0.22, null], "900 K": [0.22, 0.22, 0.23, null]}, "seebeck_mass_in_electron_masses": {"300 K": [0.45, 0.45, 0.48, null], "600 K": [0.47, 0.47, 0.5, null], "900 K": [0.49, 0.49, 0.52, null]}, "highest_power_factor_over_relaxation_time_1e10_W_per_m_K2_s": {"300 K": 6.6, "600 K": 19, "900 K": 35}, "doping_at_that_power_factor_per_cm3": {"300 K": 3e+19, "600 K": 9e+19, "900 K": 2e+20}, "seebeck_coefficient_at_that_power_factor_microvolt_per_K": {"300 K": -129, "600 K": -129, "900 K": -124}, "gap_of_these_bands_eV": 0.69}, "ground_state": {"method": "r²SCAN", "program": "our DFT code", "energy_above_hull_meV_per_atom": 0, "magnetic_order": "none"}, "repeats": [{"of": "Boltzmann transport at a constant relaxation time", "report": ["Where the record gives no value, any figure that this repeat has for it isn't a value either.", "VASP repeated HSE06, without spin–orbit coupling and on a coarser k-mesh, at 32 of the fit's k-points, chiefly those near the carriers' band edges. Its levels near the edges there differ from our DFT code's by up to 17 meV, and the fit was made again with those differences added. What the finer mesh and the coupling do to the bands is still our DFT code's, and is unchecked. The interpolation, the sums and what is assumed of the scattering are the same for both codes.", "The bands then have a gap of 0.70 eV.", "At the same dopings, the Seebeck coefficients in μV/K are −391, −203, −66 and none at 300 K; −484, −291, −122 and none at 600 K; −324, −341, −168 and none at 900 K.", "Undoped, the coefficient is −234 at 600 K; −191 at 900 K.", "The doped conductivities over the relaxation time, in 10¹⁸/(Ω m s), are 0.14, 1.4, 13 and none at 300 K; 0.14, 1.3, 13 and none at 600 K; 0.26, 1.3, 12 and none at 900 K."], "run_times": {"this_calculation": ["Our DFT code, HSE06 single point with band energies, 6 runs (8 atoms, 3×3×3 k-mesh): from 8 s to 22 s (both of those: bands at 5 k-points) on 16 vCPUs (Intel Xeon), summing to 76 s.", "BoltzTraP2, band interpolation and Boltzmann transport (8 atoms, 6 bands, 551 irreducible k-points): 17 s on 4 vCPUs (AMD EPYC).", "BoltzTraP2, band interpolation and search for valleys (8 atoms, 6 bands, 551 irreducible k-points): 16 s on 4 vCPUs (AMD EPYC)."]}}], "notes_on_the_results": {"notes": ["The bands are r²SCAN's, corrected by a fit to HSE06's own levels at 38 k-points. Near the edges the fit misses a point that is left out of it by about 3 meV, on average.", "The bands have a gap of 0.69 eV, against a gap of 0.44 eV in r²SCAN with spin–orbit coupling. HSE06 was made self-consistent on a thin k-mesh, which can widen a narrow gap by about 0.05 eV.", "Within 0.3 eV of their bottom, the conduction bands have minima at Γ (one valley) and at the zone-boundary point k = (1, 0, 0) (one valley, 0.02 eV higher). Here k is in the reciprocal axes of the conventional cell. Valleys with a barrier of under 15 meV between them count as one.", "The undoped crystal's own electrons and holes change the coefficient by 10 μV/K or more up to 10¹⁸ per cm³ at 900 K, and the second set's often at heavier doping and lower temperature too. Those values hang on the gap, and on giving electrons and holes the same relaxation time.", "The undoped values hang on the gap, and the coefficient above all on the assumption that electrons and holes have the same relaxation time. At 600 K they hold only for a perfect crystal, since a real one's defects can outnumber so few carriers. At 300 K the gap is too wide for the sums to give them.", "A null Seebeck coefficient at one doping is where the Fermi level would lie over 0.5 eV beyond the gap, which wasn't calculated.", "The remaining notes are on the crystal's structure and ground state.", "At its size, the gap in r²SCAN is typically 20 to 40% too narrow, by our tests, and can be under half the real one."]}, "run_times": {"this_property": ["Our DFT code, r²SCAN+SOC single point with band energies, 10 runs (8 atoms, 96 k-points): from 8 s (bands at 8 k-points) to 49 s (bands at 107 k-points) on 16 vCPUs, summing to 3.6 min.", "Our DFT code, HSE06+SOC single point with band energies, 2 runs (8 atoms, 3×3×3 k-mesh, light settings): 69 s (bands at 12 k-points) and 73 s (bands at 18 k-points) on 16 vCPUs (Intel Xeon).", "BoltzTraP2, band interpolation and Boltzmann transport (8 atoms, 6 bands, 551 irreducible k-points): 28 s on 4 vCPUs (Intel Xeon).", "BoltzTraP2, band interpolation and search for valleys (8 atoms, 6 bands, 551 irreducible k-points): 29 s on 4 vCPUs (Intel Xeon)."]}}